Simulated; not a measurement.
{"formula": "Ba3GeO", "space_group": "Pnma", "property": "surface energy and band edges", "of": {"face": "(1 0 0)", "termination": "2 Ba, with Ge at 1.42 Å beneath it as cut"}, "method": {"name": "r²SCAN+rVV10 on a slab, with HSE06 for the band edges that are marked so", "program": "dft", "known_error": "In our tests on ten faces, ionisation energies were on average 0.4 eV off in HSE06 and 0.8 in r²SCAN, and up to 1.1 and 1.7 too low (MgO), and seven faces' affinities 0.3 and 0.4 eV off on average, and up to 0.9 and 1.2; the surface energy is untested."}, "notes": ["The band edges are the crystal's own, and leave out the face's states in the gap.", "The cut breaks 7.5 Ba–Ge (3.51 to 3.62 Å) and 5.0 Ba–O (2.72 Å) bonds per nm², besides 2.5 Ba–Ge (4.17 Å) contacts, for the two new faces together.", "The slab is bare and stoichiometric. A learned potential (PET-OMat) chose its cut and starting positions, from which r²SCAN+rVV10 relaxed it, with its middle held. A reconstruction may have been missed."], "caution": "The crystal's structure or ground state is in some doubt; see the notes after the results.", "values": {"surface_energy_J_per_m2": 0.58, "ionisation_energy_eV": 1.8, "electron_affinity_eV": 1.36, "ionisation_energy_hse06_eV": 1.65, "electron_affinity_hse06_eV": 1.06, "gap_at_face_eV": 0.17, "empty_surface_states_below_conduction_bottom_eV": 0.26, "tensile_surface_stress_averaged_over_directions_N_per_m": 0.7, "outer_atoms_move_out_from_slab_middle_A": {"Ba": -0.27}}, "structure": {"cell": {"a": 7.582, "b": 10.701, "c": 7.513}, "sites": [["Ba", "4c", 0.0147, 0.25, 0.0733], ["Ba", "8d", 0.2171, 0.0381, 0.7162], ["Ge", "4c", 0.4706, 0.25, 0.9903], ["O", "4a", 0, 0, 0]], "relaxed_in": "r²SCAN+rVV10", "starting_structure": "a calculated one from the Materials Project", "slab": {"atoms": 60, "thickness_A": 22.7, "surface_cell": {"a": 7.51, "b": 10.7, "gamma": 90.0}}}, "ground_state": {"method": "r²SCAN+rVV10", "program": "dft", "energy_above_hull_meV_per_atom": 0, "magnetic_order": "none"}, "notes_on_the_results": {"notes": ["The remaining notes are on the crystal's structure and ground state.", "In r²SCAN+rVV10, a gap as narrow as this crystal's is often half the real one, or less."]}, "run_times": {"this_property": ["The learned potential PET-OMat, first guess at the structure, which DFT may not use (20 atoms): 15 s on 4 vCPUs (AMD EPYC).", "The learned potential PET-OMat, screening and relaxations of candidate slabs, 3 runs (at most 128 atoms): from 48 s (1 face) to 6.5 min (12 faces) on 16 vCPUs (Intel Xeon), summing to 8.3 min.", "r²SCAN+rVV10 relaxation in a fixed cell, 7 runs (cell with vacuum): from 7.0 min (40 atoms, 15 k-points, 4 steps) to 43 min (80 atoms, 15 k-points, 8 steps) on 16 vCPUs (AMD EPYC), summing to 1.8 h.", "r²SCAN+rVV10 single point, 17 runs: from 9 s (20 atoms, 60 k-points) to 27 min (80 atoms, 8 k-points, cell with vacuum) on 16 vCPUs, summing to 58 min.", "r²SCAN+rVV10 single point, 2 runs (80 atoms, 32 k-points, cell with vacuum): 22 to 24 min each on 32 vCPUs.", "r²SCAN+rVV10 single point with band energies, 2 runs (60 atoms, 12 k-points, bands at 14 k-points, cell with vacuum): 5.0 to 16 min each on 16 vCPUs (AMD EPYC).", "r²SCAN+rVV10 single point with band energies, 2 runs (20 atoms, bands at 1 k-point): 51 s (24 k-points) and 56 s (32 k-points) on 4 vCPUs (AMD EPYC).", "r²SCAN+rVV10 single point with band energies (80 atoms, 32 k-points, bands at 17 k-points, cell with vacuum): 14 min on 32 vCPUs (AMD EPYC).", "HSE06 single point with band energies (20 atoms, 24 k-points, bands at 1 k-point): 2.2 min on 32 vCPUs (AMD EPYC).", "HSE06 single point, 3 runs (40 atoms, 6 k-points, cell with vacuum): 21 to 36 min each on 16 vCPUs (AMD EPYC), summing to 78 min.", "Together these used 106 vCPU-hours.", "These runs were for 4 cuts of its faces together."]}}